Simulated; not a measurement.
{"formula": "NaBrO3", "space_group": "P2_13", "property": "Seebeck coefficient against doping and temperature", "of": {"carriers": "holes"}, "method": {"name": "Boltzmann equation at a constant relaxation time, on HSE06's bands with spin–orbit coupling, as our own script fitted them to its levels and r²SCAN's", "program": "The DFT code and BoltzTraP2 26.3.1", "known_error": "In our only tests with gaps over 1 eV in r²SCAN, on three oxides and TiCoSb, whose gaps reach 2.2 eV, it fell short of all 14 measured coefficients, typically by a third."}, "notes": ["BoltzTraP2 interpolated the bands from 65 k-points that symmetry leaves distinct, and misses further points near the edges by about 3 meV.", "Each mass is that of one parabolic band with as many holes and the same conductivity or Seebeck coefficient.", "While one sign of carrier conducts, the coefficient depends on how the relaxation time changes with energy, and not on its length. The second set of values has scattering in proportion to the density of states, which in doped crystals missed measurements by more, nearly always falling short, and sometimes had the wrong sign.", "Doping only moves the Fermi level in the static crystal's bands, which is crude at 10²¹ per cm³. Phonon drag and polarons are left out, and whether the crystal can be so doped or so heated isn't calculated.", "The remaining notes are on the crystal's structure and ground state.", "The gap in r²SCAN is typically 20 to 30% too narrow, by our tests."], "caution": "Some of these results are doubtful; see the notes after them.", "values": {"net_doping_per_cm3": [1e+18, 1e+19, 1e+20, 1e+21], "seebeck_coefficient_microvolt_per_K": {"300 K": [808, 609, 410, 209], "600 K": [828, 630, 431, 228], "900 K": [837, 638, 439, 237]}, "seebeck_coefficient_with_scattering_by_density_of_states_microvolt_per_K": {"300 K": [808, 610, 412, 218], "600 K": [877, 679, 481, 284], "900 K": [904, 706, 507, 308]}, "conductivity_over_relaxation_time_1e18_per_ohm_m_s": {"300 K": [0.0041, 0.041, 0.41, 3.9], "600 K": [0.0029, 0.029, 0.29, 2.7], "900 K": [0.0022, 0.022, 0.22, 2.1]}, "fermi_level_below_the_valence_band_top_eV": {"300 K": [-0.19, -0.13, -0.07, -0.01], "600 K": [-0.43, -0.31, -0.19, -0.06], "900 K": [-0.67, -0.49, -0.31, -0.12]}, "conductivity_mass_in_electron_masses": {"300 K": [6.9, 6.9, 6.9, 7.2], "600 K": [9.7, 9.8, 9.8, 10], "900 K": [13, 13, 13, 13]}, "seebeck_mass_in_electron_masses": {"300 K": [11, 11, 11, 10], "600 K": [6.7, 6.7, 6.6, 6.1], "900 K": [4.8, 4.8, 4.7, 4.4]}, "highest_power_factor_over_relaxation_time_1e10_W_per_m_K2_s": {"300 K": 17, "600 K": 14, "900 K": 12}, "doping_at_that_power_factor_per_cm3": {"300 K": 1e+21, "600 K": 1e+21, "900 K": 1e+21}, "seebeck_coefficient_at_that_power_factor_microvolt_per_K": {"300 K": 209, "600 K": 228, "900 K": 237}, "gap_of_these_bands_eV": 6.3}, "structure": {"cell": {"a": 6.671}, "sites": [["Na", "4a", 0.0774, 0.0774, 0.0774], ["Br", "4a", 0.4039, 0.4039, 0.4039], ["O", "12b", 0.0058, 0.2147, 0.4017]], "relaxed_in": "r²SCAN", "starting_structure": "a measured one from the Crystallography Open Database"}, "ground_state": {"method": "r²SCAN", "program": "dft", "energy_above_hull_meV_per_atom": 127, "magnetic_order": "none"}, "notes_on_the_results": {"notes": ["The holes are so heavy that they may hop rather than move in bands, which the calculation assumes.", "The bands are r²SCAN's, corrected by a fit to HSE06's own levels at 34 k-points. Near the edges the fit misses a point that is left out of it by about 4 meV, on average.", "The bands have a gap of 6.30 eV, against a gap of 5.13 eV in r²SCAN with spin–orbit coupling.", "Within 0.3 eV of their top, the valence bands have maxima at X (one valley, in one spin–orbit branch), at X (3 valleys, shared by 3 bands of one spin) and at Γ (one valley, 0.20 eV lower). Valleys with a barrier of under 15 meV between them count as one. Where the coupling parts the spins, a valley that is named for a point may lie beside it.", "The highest power factor is sought among the dopings of 10¹⁷ to 10²¹ per cm³ that give the coefficient the carriers' own sign, and leave the Fermi level within 0.5 eV of the gap. At 300, 600 and 900 K it is still rising at one of those limits."]}, "run_times": {"this_property": ["r²SCAN+SOC single point with band energies, 4 runs (20 atoms, 32 k-points): from 14 s (bands at 4 k-points) to 48 s (bands at 67 k-points) on 16 vCPUs (Intel Xeon), summing to 92 s.", "Gaussian-process model of a hybrid's correction to the bands, 3 runs: 2 to 3 s each on 4 vCPUs (AMD EPYC), summing to 7 s.", "HSE06+SOC single point with band energies, 3 runs (20 atoms, 3×3×3 k-mesh, light settings): from 3.0 min to 4.5 min (both of those: bands at 9 k-points) on 32 vCPUs (Intel Xeon), summing to 11 min.", "BoltzTraP2, band interpolation and Boltzmann transport (20 atoms, 46 bands, 65 irreducible k-points): 11 s on 4 vCPUs (AMD EPYC).", "BoltzTraP2, band interpolation and search for valleys (20 atoms, 46 bands, 65 irreducible k-points): 3 s on 4 vCPUs (AMD EPYC).", "Together these used 6.1 vCPU-hours."]}}